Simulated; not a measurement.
{"formula": "Ca2ScAlS5", "space_group": "Cmc2_1", "property": "lattice thermal conductivity", "of": {"temperature_K": 600}, "method": {"name": "the phonons' Boltzmann equation with three-phonon, four-phonon and isotope scattering, and wave-like tunnelling between branches, on forces from r²SCAN", "program": "The DFT code, phono3py 4.13 and FourPhonon 1.3, with our own scripts for the force constants", "known_error": "In our test of r²SCAN near 300 K on 7 crystals with such strongly damped phonons, it was typically a factor of 1.4 from the measured value, and mostly too low."}, "notes": ["The crystal is taken as perfectly ordered, and any mixing of its elements on one kind of site, as in a solid solution, would usually lower the conductivity, and greatly if their masses differ widely.", "The conductivity is a mean over directions, for the perfect lattice as it is at 0 K, whether or not that survives to this temperature.", "The force constants were fitted to the forces in 78 randomly displaced supercells, with Born charges found by perturbation theory with r²SCAN.", "The strongest bonds set the cubic forces' share, which says little of a loosely held atom.", "The carriers' medians are weighted by the heat that each mode carries, and that of the free path needn't be the product of the other two. These medians follow whichever modes still carry the heat, so more scattering can raise them.", "The carriers' speed along a direction is only its part that way, and the figures that name no direction are of the mean.", "Branches are counted from the lowest at each wavevector.", "The phonons' mesh has 390 wavevectors, and a listed mode's share of the heat is that of all its equivalent wavevectors together. The modes nearest Γ also stand for the longer waves that the mesh misses, so their shares, and those of the lowest frequencies, depend on the mesh. The four-phonon rates are sampled at random, so the lifetime and share of a mode that is scattered mostly that way can be far off.", "Tunnelling between branches is in the conductivity, and is left out of the shares of the heat and of the medians.", "An element's sites are numbered in the order in which the structure lists them.", "Wavevectors q are in the reciprocal axes of the conventional cell. After ≡ comes the shortest equivalent one.", "The remaining notes are on the crystal's structure and ground state.", "The gap in r²SCAN is typically 20 to 30% too narrow, by our tests."], "caution": "Some of these results are doubtful; see the notes after them.", "structure": {"cell": {"a": 3.767, "b": 16.714, "c": 12.063}, "sites": [["Ca", "4a", 0, 0.1108, 0], ["Ca", "4a", 0, 0.131, 0.3512], ["Sc", "4a", 0, 0.2111, 0.6424], ["Al", "4a", 0, 0.4412, 0.2402], ["S", "4a", 0, 0.0476, 0.6347], ["S", "4a", 0, 0.2879, 0.9995], ["S", "4a", 0, 0.311, 0.2926], ["S", "4a", 0, 0.3583, 0.6694], ["S", "4a", 0, 0.4973, 0.9006]], "relaxed_in": "r²SCAN", "starting_structure": "a calculated one from the Alexandria database"}, "values": {"conductivity_W_per_m_K": 1.2, "conductivity_by_axis_W_per_m_K": {"a": 2.0, "b": 0.77, "c": 0.75}, "isotopically_pure_conductivity_W_per_m_K": 1.2, "conductivity_in_100_nm_grains_W_per_m_K": 1.1, "conductivity_by_axis_within_one_100_nm_grain_W_per_m_K": {"a": 1.9, "b": 0.7, "c": 0.71}, "frequency_below_which_heat_is_carried_in_100_nm_grains_cm-1": {"50%": 94, "90%": 291}, "percent_of_heat_by_the_lowest_three_branches_in_100_nm_grains": 42, "lattice_thermal_diffusivity_mm2_per_s": 0.61, "isochoric_heat_capacity_MJ_per_m3_K": 1.91, "heat_carriers": {"median_free_path_nm": 2.6, "median_speed_km_per_s": 2.2, "median_lifetime_ps": 1.2, "percent_of_heat_capacity_that_carries_half_the_heat": 2.3}, "heat_carriers_along_the_best_direction": {"median_speed_km_per_s": 1.8, "median_lifetime_ps": 0.98, "percent_of_heat_capacity_that_carries_half_the_heat": 3.7}, "heat_carriers_along_the_worst_direction": {"median_speed_km_per_s": 1.7, "median_lifetime_ps": 1.7, "percent_of_heat_capacity_that_carries_half_the_heat": 0.52}, "frequency_below_which_heat_is_carried_cm-1": {"50%": 82, "90%": 265}, "percent_of_heat_by_frequency_cm-1": {"0 to 50": 33, "50 to 100": 24, "100 to 150": 19, "150 to 200": 9, "200 to 250": 4, "250 to 300": 2, "300 to 350": 3, "350 to 400": 1, "over 400": 5}, "percent_of_heat_by_branch": {"1": 15, "2": 19, "3": 13, "4": 4, "5": 5, "6": 3, "7 to 54": 42}, "modes_that_carry_the_most_heat": [{"branch": 2, "at": "q = (1/13, 1/3, 1/5)", "equivalent_wavevectors": 8, "frequency_cm-1": 41, "speed_km_per_s": 3.4, "lifetime_ps": 5.5, "percent_of_heat": 2.7}, {"branch": 2, "at": "q = (0, 1/3, 0)", "equivalent_wavevectors": 2, "frequency_cm-1": 24, "speed_km_per_s": 3.5, "lifetime_ps": 15, "percent_of_heat": 2.7}, {"branch": 1, "at": "q = (1/13, 0, 0)", "equivalent_wavevectors": 2, "frequency_cm-1": 24, "speed_km_per_s": 3.6, "lifetime_ps": 13, "percent_of_heat": 2.6}, {"branch": 3, "at": "q = (1/13, 1/3, 0)", "equivalent_wavevectors": 4, "frequency_cm-1": 58, "speed_km_per_s": 5.7, "lifetime_ps": 3.0, "percent_of_heat": 2.4}, {"branch": 2, "at": "q = (0, 1/3, 1/5)", "equivalent_wavevectors": 4, "frequency_cm-1": 31, "speed_km_per_s": 3.4, "lifetime_ps": 7.1, "percent_of_heat": 1.9}, {"branch": 2, "at": "q = (1/13, 0, 1/5)", "equivalent_wavevectors": 4, "frequency_cm-1": 30, "speed_km_per_s": 3.3, "lifetime_ps": 7.3, "percent_of_heat": 1.9}, {"branch": 1, "at": "q = (1/13, 0, 1/5)", "equivalent_wavevectors": 4, "frequency_cm-1": 30, "speed_km_per_s": 3.2, "lifetime_ps": 6.8, "percent_of_heat": 1.7}, {"branch": 2, "at": "q = (1/13, 1/3, 0)", "equivalent_wavevectors": 4, "frequency_cm-1": 34, "speed_km_per_s": 3.4, "lifetime_ps": 5.3, "percent_of_heat": 1.5}], "heat_capacity_weighted_anharmonic_linewidth_percent_of_frequency": 4.9, "cubic_forces_at_classical_thermal_displacements_percent_of_harmonic": 26, "four_phonon_percent_of_heat_carrying_phonons_scattering": 22, "tunnelling_percent_of_conductivity": 33}, "ground_state": {"method": "r²SCAN", "program": "dft", "energy_above_hull_meV_per_atom": 28, "magnetic_order": "none"}, "notes_on_the_results": {"notes": ["The conductivity would be 27% higher without four-phonon scattering, and 2% lower in the relaxation-time approximation.", "Our own correction for the longest sound waves, which phono3py's mesh samples poorly, gives 8% of the conductivity.", "The grains' walls are taken to scatter every phonon. The conductivity in grains includes 0.39 W/(m K) of tunnelling, which was calculated again with the walls' scattering added to the modes' widths. The values by axis within one grain include tunnelling.", "Tunnelling isn't calculated again for the mean values without four-phonon scattering and with one isotope of each element, but is held at 0.39 W/(m K).", "By the fitted force constants, the lowest optical mode at Γ is 67 cm⁻¹, with 49% of its kinetic energy on S (15% on S1 and 12% on S4), 28% on Ca (20% on Ca1) and 17% on Sc; and the lowest mode of the waves that double the cell, at the zone-boundary point q = (1, 0, 0) ≡ (0, 1, 0), is 41 cm⁻¹, with 46% of its kinetic energy on S (13% on S4 and 13% on S5) and 40% on Ca (30% on Ca1). A mode can be low because its atoms are heavy, so these shares needn't show which atom is held most loosely.", "At 600 K its phonons are strongly damped. Heat then also shifts their frequencies, which is left out, and can change the value by a third or more.", "A separate calculation of its harmonic spectrum, by frozen waves, found no imaginary mode at its own wavevectors."]}, "run_times": {"this_property": ["Drawing of randomly displaced supercells: 2 s on 4 vCPUs (AMD EPYC).", "r²SCAN single point, 82 runs: from 8 s (54 atoms, 2×2×2 k-mesh) to 37 s (90 atoms, 12 k-points) on 16 vCPUs (AMD EPYC), summing to 22 min.", "r²SCAN DFPT permittivity and Born charges with their ground state (18 atoms, 81 k-points, further k-points of its own for the field's response): 46 s on 16 vCPUs (AMD EPYC).", "phono3py and FourPhonon, phonon Boltzmann transport with three-phonon scattering and randomly sampled four-phonon processes, after a fit of force constants to given forces (18 atoms, 390 three-phonon q-points): 4.2 min on 16 vCPUs (AMD EPYC).", "Together these used 7.2 vCPU-hours."]}}